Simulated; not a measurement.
{"formula": "C12H10Cl2CsN2O4", "space_group": "P-1", "property": "point defect", "of": {"defect": "F on O's site", "site": ["O", "2i", 0.1841, 0.3475, 0.8607]}, "method": {"name": "HSE06 supercell at one k-point, with the atoms held where r²SCAN+rVV10 left them after a search in PBEsol, and corrected for its size", "program": "VASP 6.6.1, with our DFT code for the band gap and the permittivities, our DFT code for the step to the valence-band top, and pydefect 0.10.1 for the correction", "known_error": "Twenty donors' levels were 0.13 eV from measured ones on average, but the eight deeper than 0.1 eV were 0.3 off and the worst 1.2. Any check of this hybrid's levels against measurement, here or in the notes, used r²SCAN's step from the supercell's highest filled level to the valence-band top. None was repeated with the hybrid's own step, which is used here. That step is calculated in our DFT code, and is taken to be the same in VASP."}, "notes": ["Only the nearest neighbours are listed, so longer bonds may be left out."], "caution": "Some of these results are doubtful; see the notes after them.", "values": {"host_band_gap_eV": 0.77, "stable_charges": [1, 0], "further_charges_may_be_stable": true, "transition_levels": [{"charges": "+1/0", "above_valence_band_eV": null, "below_conduction_band_eV": null}]}, "structure": {"cell": {"a": 5.947, "b": 10.595, "c": 12.365, "alpha": 108.86, "beta": 92.58, "gamma": 90.78}, "sites": [["Cs", "2i", 0.252, 0.4687, 0.1254], ["C", "2i", 0.2289, 0.0425, 0.9828], ["C", "2i", 0.21, 0.6124, 0.4448], ["C", "2i", 0.2315, 0.9269, 0.879], ["C", "2i", 0.2453, 0.014, 0.0899], ["C", "2i", 0.2417, 0.7995, 0.8825], ["C", "2i", 0.2551, 0.1266, 0.1902], ["C", "2i", 0.2566, 0.8848, 0.0939], ["C", "2i", 0.2579, 0.1625, 0.5456], ["C", "2i", 0.2572, 0.7701, 0.9903], ["C", "2i", 0.2702, 0.8605, 0.1998], ["C", "2i", 0.3885, 0.7226, 0.4922], ["C", "2i", 0.4221, 0.2792, 0.5841], ["O", "2i", 0.1841, 0.3475, 0.8607], ["O", "2i", 0.2158, 0.159, 0.9807], ["O", "2i", 0.275, 0.6546, -0.0076], ["O", "2i", 0.4001, 0.3721, 0.6725], ["N", "2i", 0.2614, 0.2211, 0.2703], ["N", "2i", 0.2791, 0.8421, 0.2872], ["H", "2i", 0.088, 0.6164, 0.5091], ["H", "2i", 0.1178, 0.624, 0.3703], ["H", "2i", 0.1207, 0.1752, 0.6034], ["H", "2i", 0.1917, 0.1493, 0.4585], ["H", "2i", 0.2015, 0.2588, 0.8657], ["H", "2i", 0.2504, 0.3475, 0.7899], ["H", "2i", 0.2836, 0.5138, 0.4195], ["H", "2i", 0.3147, 0.8211, 0.5125], ["H", "2i", 0.3474, 0.0718, 0.5418], ["H", "2i", 0.4664, 0.7203, 0.5736], ["Cl", "2i", 0.2265, 0.9627, 0.7536], ["Cl", "2i", 0.2422, 0.6634, 0.7618]], "relaxed_in": "r²SCAN+rVV10", "starting_structure": "a measured one from the Crystallography Open Database"}, "ground_state": {"method": "r²SCAN+rVV10", "program": "our DFT code", "energy_above_hull_meV_per_atom": 339, "magnetic_order": "none"}, "notes_on_the_results": {"notes": ["Charges from +1 to −1 were calculated, in a supercell of 124 atoms whose images lie 11.9 Å apart. There, at one mean-value k-point, away from Γ, VASP relaxed twelve defect structures with PBEsol, and then, with r²SCAN+rVV10, the best at each charge that the defect held. A relaxation stops, often at its first step in the second functional, once it is predicted to gain under 4 meV more in the first or 8 meV in the second, and that gain is counted. One that runs out of steps may have up to 50 meV left. The size correction (after Kumagai and Oba) uses a static permittivity of 3.8 to 6.5 by axis, from our DFT code's perturbation theory with r²SCAN. That functional gives this crystal a direct gap of only 0.53 eV, so the permittivity is a rough one, from a coarse k-mesh that avoids the points of high symmetry. Of the two sites on which it settled, it is on the one that is lowest at a charge of +1, by 0.80 eV in PBEsol. Its other charges were started only there, and on another site its levels may differ. Of the four sites that O has, only three were calculated.", "VASP then ran HSE06 on two of the defect's structures and on the perfect cell, with the atoms held. Those are the states that were stable in r²SCAN or might become so, and the hybrid hasn't tested any other charge. The valence-band top is the perfect cell's highest level, moved by HSE06's own step from its k-point to the true top, and the gap of 0.8 eV is HSE06's by our DFT code. The step from the perfect cell's highest filled level to the valence-band top is 0.12 eV, by two HSE06 runs in our DFT code on r²SCAN+rVV10's structures: the perfect supercell at its one k-point, and the crystal's own cell on a k-mesh. Having only one k-point shifts that level, usually downwards through the exact exchange, and counting the step from it cancels that error.", "A carrier that is widely spread in r²SCAN isn't shown to be localised in the hybrid. In so small a cell its exchange with itself and the size correction then make its level too deep, so that isn't settled.", "As the Fermi level rises through the gap, the defect's charge goes from +1 to 0. (+1/0) isn't settled, and came out 0.22 eV above the valence-band top and 0.55 eV below the conduction-band bottom. No negative state was found to be stable in the gap.", "Counting from the valence-band top, the study from r²SCAN+rVV10's energies, in the same gap, has (+1/0) not settled. That study's figures are by VASP.", "At a charge of +1, it has 2 H at 1.19 to 1.35 Å, where O had 2 H at 0.97 Å, and lies 0.7 Å off the site, and one H atom has moved 0.9 Å away from the defect's site. At a charge of 0, with one unpaired electron and 57% of the atoms' spin on six O and two C, it has 1 H at 1.07 Å, where O had 2 H at 0.97 Å (of which 1 H is now 1.52 Å away), and lies 0.6 Å off the site, and one H atom has moved 1.0 Å away from the defect's site.", "At a charge of 0, HSE06 leaves a force of 3.5 eV/Å, net of any in the perfect cell, on an atom, so that state might gain up to some tenths of an eV by relaxing.", "It didn't settle on every site, so a lower one may have been missed. At a charge of −1 the extra electrons spread widely from each of the search's usual starting structures that settled in PBEsol, whose conduction band lies too low. So four distorted starting structures were relaxed again at a k-point where that band lies 0.14 eV higher. None gave a settled structure with those electrons localised in the gap. A DX centre isn't ruled out.", "The remaining notes are on the crystal's structure and ground state.", "At its size, the gap in r²SCAN+rVV10 is typically 20 to 40% too narrow, by our tests, and can be under half the real one."]}, "run_times": {"this_property": ["Our DFT code, r²SCAN single point, 2 runs (62 atoms): 10 s (16 k-points) and 26 s (60 k-points) on 16 vCPUs (AMD EPYC).", "Our DFT code, r²SCAN single point with band energies, 2 runs (62 atoms, 36 k-points): 38 s (bands at 58 k-points) and 1.7 min (bands at 112 k-points) on 16 vCPUs.", "Our DFT code, HSE06 single point with band energies (62 atoms, 12 k-points, bands at 3 k-points): 3.9 min on 32 vCPUs (Intel Xeon).", "Our DFT code, r²SCAN single point with band energies (62 atoms, 30 k-points, bands at 4 k-points): 26 s on 16 vCPUs (Intel Xeon).", "Our DFT code, r²SCAN DFPT permittivity and Born charges with their ground state (62 atoms, 12 k-points): 6.7 min on 16 vCPUs (AMD EPYC).", "Our DFT code, r²SCAN DFPT Γ-point phonons with their ground state (62 atoms, 12 k-points): 5.0 min on 16 vCPUs (Intel Xeon).", "pydefect, finite-size charge corrections, 11 runs: 2 to 3 s each on 4 vCPUs, summing to 23 s.", "Our DFT code, HSE06 single point of the perfect supercell for the step to the valence-band top (124 atoms, 1 k-point): 83 s on 16 vCPUs (Intel Xeon).", "Our DFT code, HSE06 single point with band edges for the step to the valence-band top (62 atoms, 45 k-points): 4.0 min on 16 vCPUs (Intel Xeon).", "Its runs, timed or not, include those on the perfect crystal, and the semilocal search for the defect's structures."]}}